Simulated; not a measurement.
{"formula": "CdBr2", "space_group": "P6_3mc", "property": "Seebeck coefficient against doping and temperature", "of": {"carriers": "holes"}, "method": {"name": "Boltzmann equation at a constant relaxation time, on r²SCAN's bands with spin–orbit coupling and without rVV10", "program": "The DFT code and BoltzTraP2 26.3.1", "known_error": "In our only tests with gaps over 1 eV in r²SCAN, on three oxides and TiCoSb, whose gaps reach 2.2 eV, it fell short of all 14 measured coefficients, typically by a third. Our checks add no k-points between the lines that a note describes, so a value can occasionally be off by several times what they show, above all where many bands cross near an edge, as in a supercell."}, "notes": ["Each mass is that of one parabolic band with as many holes and the same conductivity or Seebeck coefficient.", "The values without an axis are for grains of all orientations side by side.", "While one sign of carrier conducts, the coefficient depends on how the relaxation time changes with energy, and not on its length. The second set of values has scattering in proportion to the density of states, which in doped crystals missed measurements by more, nearly always falling short, and sometimes had the wrong sign.", "Doping only moves the Fermi level in the static crystal's bands, which is crude at 10²¹ per cm³. Phonon drag and polarons are left out, and whether the crystal can be so doped or so heated isn't calculated.", "The remaining notes are on the crystal's structure and ground state.", "The gap of a halide in r²SCAN+rVV10 is typically 25 to 35% too narrow, by our tests."], "caution": "Some of these results are doubtful; see the notes after them.", "structure": {"cell": {"a": 3.98, "c": 12.567}, "sites": [["Cd", "2b", "1/3", "2/3", 0], ["Br", "2a", 0, 0, 0.1246], ["Br", "2b", "1/3", "2/3", 0.3753]], "relaxed_in": "r²SCAN+rVV10", "starting_structure": "a calculated one from the Materials Project"}, "values": {"net_doping_per_cm3": [1e+18, 1e+19, 1e+20, 1e+21], "seebeck_coefficient_microvolt_per_K": {"300 K": [676, 480, 296, 138], "600 K": [788, 590, 393, 202], "900 K": [839, 641, 443, 248]}, "seebeck_coefficient_with_scattering_by_density_of_states_microvolt_per_K": {"300 K": [522, 325, 142, 36], "600 K": [672, 474, 279, 111], "900 K": [753, 554, 358, 174]}, "seebeck_coefficient_by_axis_microvolt_per_K": {"a": {"300 K": [651, 454, 273, 125], "600 K": [778, 580, 383, 197], "900 K": [836, 638, 440, 248]}, "c": {"300 K": [740, 542, 348, 158], "600 K": [805, 606, 408, 210], "900 K": [843, 644, 446, 248]}}, "conductivity_over_relaxation_time_1e18_per_ohm_m_s": {"300 K": [0.015, 0.15, 1.4, 11], "600 K": [0.009, 0.09, 0.89, 8.0], "900 K": [0.0067, 0.067, 0.66, 6.2]}, "conductivity_over_relaxation_time_by_axis_1e18_per_ohm_m_s": {"a": {"300 K": [0.016, 0.16, 1.4, 10], "600 K": [0.0084, 0.084, 0.82, 7.1], "900 K": [0.006, 0.06, 0.6, 5.5]}, "c": {"300 K": [0.013, 0.13, 1.3, 13], "600 K": [0.01, 0.1, 1.0, 9.7], "900 K": [0.008, 0.08, 0.8, 7.6]}}, "fermi_level_below_the_valence_band_top_eV": {"300 K": [-0.12, -0.06, 0.0, 0.08], "600 K": [-0.34, -0.22, -0.1, 0.03], "900 K": [-0.57, -0.39, -0.22, -0.03]}, "conductivity_mass_in_electron_masses": {"300 K": [1.9, 1.9, 2.0, 2.5], "600 K": [3.1, 3.1, 3.2, 3.5], "900 K": [4.2, 4.2, 4.2, 4.5]}, "seebeck_mass_in_electron_masses": {"300 K": [4.1, 4.2, 4.6, 5.4], "600 K": [4.9, 4.9, 4.9, 4.9], "900 K": [4.8, 4.8, 4.8, 4.8]}, "highest_power_factor_over_relaxation_time_1e10_W_per_m_K2_s": {"300 K": 22, "600 K": 33, "900 K": 38}, "doping_at_that_power_factor_per_cm3": {"300 K": 8e+20, "600 K": 1e+21, "900 K": 1e+21}, "seebeck_coefficient_at_that_power_factor_microvolt_per_K": {"300 K": 156, "600 K": 202, "900 K": 248}, "gap_of_these_bands_eV": 3.35}, "ground_state": {"method": "r²SCAN+rVV10", "program": "dft", "energy_above_hull_meV_per_atom": 0, "magnetic_order": "none"}, "notes_on_the_results": {"notes": ["The bands have a gap of 3.35 eV, against a gap of 3.50 eV without spin–orbit coupling.", "The sums count the calculated bands' states within 1.2 eV of the band edges, with BoltzTraP2's limit on the Fermi function's argument (fd._FD_XMAX) set to 60. For the second set, our script finds the mean squared velocity at each energy in bins of 0.005 meV, on up to eight randomly shifted k-meshes.", "BoltzTraP2 interpolated the bands from 224 k-points that symmetry leaves distinct, and misses further points near the edges by about 1 meV. The crystal's lattice planes lie up to 12.6 Å apart, so each k-point near a band edge was put on a line of 12 across the zone, at right angles to those planes. As a check, the sums were repeated with lines of half as many, and with a Fourier series that is smoother from one line to the next, each time with other random shifts. That changes the given tables of Seebeck coefficients and conductivities by 4% or less, with a coefficient's size taken as at least 86 μV/K and at most 500.", "The highest power factor is sought among the dopings of 10¹⁷ to 10²¹ per cm³ that give the coefficient the carriers' own sign, and leave the Fermi level within 0.5 eV of the gap. At 600 and 900 K it is still rising at one of those limits."]}, "run_times": {"this_property": ["r²SCAN single point, 2 runs (6 atoms): 6 s (72 k-points) and 8 s (300 k-points) on 4 vCPUs (AMD EPYC).", "r²SCAN single point with band energies, 2 runs (6 atoms, 72 k-points): 6 s (bands at 13 k-points) and 11 s (bands at 64 k-points) on 4 vCPUs (AMD EPYC).", "r²SCAN+SOC single point with band energies, 2 runs (6 atoms, 72 k-points): 17 s (bands at 13 k-points) and 23 s (bands at 28 k-points) on 4 vCPUs (Intel Xeon).", "r²SCAN+SOC single point with band energies (6 atoms, 72 k-points, bands at 65 k-points): 14 s on 16 vCPUs (Intel Xeon).", "r²SCAN+SOC single point with band energies (6 atoms, 72 k-points, bands at 152 k-points): 69 s on 4 vCPUs (Intel Xeon).", "BoltzTraP2, band interpolation and Boltzmann transport, 3 runs (6 atoms, 24 bands): from 40 s to 42 s (both of those: 224 irreducible k-points) on 4 vCPUs (AMD EPYC), summing to 2.0 min.", "Together these used 21 vCPU-minutes."]}}